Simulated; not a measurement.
{"formula": "Cs2EuCl5", "space_group": "Pnma", "property": "Bader charges", "method": {"name": "r²SCAN+rVV10, with Bader's analysis of the density", "program": "our DFT code", "known_error": "In our tests on over 100 crystals, our DFT code's and VASP's mean charges of an element differed by 0.01 e in the median, and by about 0.3 e at most, in perchlorates, where our DFT code's match a calculation with all the electrons."}, "notes": ["A Bader charge is not an oxidation state: in a salt it's usually smaller, and in an alloy it also counts how the atoms share the space.", "Our own script averages the atoms' charges, and gives any maximum of the density on a bond between two like atoms of a non-metal or metalloid to those atoms.", "The remaining notes are on the crystal's structure and ground state.", "r²SCAN puts Eu's filled 4f levels too high, which narrows the gap of a compound of divalent Eu or closes it, and its volume can be 5% too small. It also binds trivalent Eu too weakly, by about 0.6 eV for each Eu atom beyond its usual error, in our test against measurement.", "Beside the open 4f shell of trivalent Ce, Eu or Yb, the gap in r²SCAN+rVV10 usually opens at the 4f levels, and was 4 to 8 times too narrow in our tests on five oxides.", "r²SCAN+rVV10 can choose the wrong magnetic order, or give one to a crystal that really has none."], "caution": "The crystal's structure or ground state is in some doubt; see the notes after the results.", "structure": {"cell": {"a": 9.359, "b": 7.541, "c": 15.245}, "sites": [["Cs", "4c", 0.0312, 0.25, 0.2076], ["Cs", "4c", 0.3279, 0.25, 0.9187], ["Eu", "4c", 0.3134, 0.25, 0.5676], ["Cl", "4a", 0, 0, 0], ["Cl", "4c", 0.2038, 0.25, 0.4058], ["Cl", "4c", 0.4766, 0.25, 0.7083], ["Cl", "8d", 0.1538, 0.5142, 0.6222]], "relaxed_in": "r²SCAN+rVV10", "starting_structure": "a calculated one from the Materials Project"}, "values": {"mean_charges_e": {"Cs": 0.88, "Eu": 1.98, "Cl": -0.75}, "mean_basin_volumes_Å3": {"Cs": 38.6, "Eu": 16.8, "Cl": 34.3}}, "ground_state": {"method": "r²SCAN+rVV10", "program": "our DFT code", "energy_above_hull_meV_per_atom": 12, "magnetic_order": "ferromagnetic", "kind_of_order_is_decided_in_this_method": false}, "notes_on_the_results": {"notes": ["The remaining notes are on the crystal's structure and ground state.", "The crystal lies 12 meV per atom above another structure of this formula, one built by analogy with a form of Cs₂LaCl₅, in space group Pnma too but with its atoms arranged differently.", "Its Eu has a moment of about 6 μB, which marks it as trivalent, or nearly so. The real trivalent ion has no moment in its ground state, since its orbital moment, which is left out here, cancels its spin. r²SCAN+rVV10 also puts its one empty majority-spin 4f level at or just above the Fermi level, which closes any real gap or makes it far too narrow.", "The magnetic order is undecided, since the lowest states are too close to rank with confidence.", "The gap depends on the order: in r²SCAN+rVV10 and on the same k-points, another state, with opposed spins and no net moment, has a gap that is 0.06 eV wider."]}, "run_times": {"this_property": ["Our DFT code, r²SCAN+rVV10 single point with Bader charges (32 atoms, 36 k-points, spin-polarised): 3.0 min on 16 vCPUs (Intel Xeon)."]}}